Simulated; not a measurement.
{"formula": "Na2Ti2As2O", "space_group": "I4/mmm", "property": "a calculation that gave no result", "of": {"calculation": "the phonons' Boltzmann equation", "settings": {"functional": "r2SCAN", "temperature": 300, "grain": 100}}, "method": {"name": "the phonons' Boltzmann equation, for the crystal as relaxed in r²SCAN", "program": "dft"}, "notes": ["The remaining notes are on the crystal's structure and ground state.", "r²SCAN can choose the wrong magnetic order, or give one to a crystal that really has none."], "caution": "The crystal's structure or ground state is in some doubt; see the notes after the results.", "structure": {"cell": {"a": 4.065, "c": 15.22}, "sites": [["Na", "4e", 0, 0, 0.1811], ["Ti", "4c", 0, 0.5, 0], ["As", "4e", 0, 0, 0.3818], ["O", "2a", 0, 0, 0]], "relaxed_in": "r²SCAN", "starting_structure": "a calculated one from the Materials Project"}, "ground_state": {"method": "r²SCAN", "program": "dft", "energy_above_hull_meV_per_atom": 0, "magnetic_order": "antiferromagnetic"}, "notes_on_the_results": {"notes": ["The conductivity isn't settled, since in 2 of the first 2 pairs of displaced supercells the electrons settled with other magnetic moments than the crystal's at rest.", "The remaining notes are on the crystal's structure and ground state.", "In its magnetic order, a distortion shifts atoms by up to 0.03 Å, which is averaged out in the structure that is given.", "Without a U, the gap in r²SCAN of a compound with moments on an open d shell can be several times too narrow."]}, "run_times": {"this_calculation": ["Drawing of randomly displaced supercells: 2 s on 4 vCPUs (AMD EPYC).", "r²SCAN single point, 4 runs (18 k-points, spin-polarised): from 2.4 min (84 atoms) to 24 min (140 atoms) on 16 vCPUs, summing to 45 min.", "Together these used 12 vCPU-hours."]}}